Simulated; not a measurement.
{"property": "hyperfine couplings of a paramagnetic defect, as ESR and ENDOR would see them", "host": "diamond", "formula": "C", "defect": "an interstitial C", "symbol": "C_i", "charge": -1, "spin_S": "1/2", "method": "Every coupling is calculated by DFT, and not measured, in the plane-wave PAW program VASP 6.6.1 (a patched build), with the tensors as in Szász, Hornos, Marsman and Gali (Phys. Rev. B 88, 075202). Each is under its method's name: the screened hybrid HSE06; DD-PBE0, an unscreened hybrid with a share of 1/ε∞ = 0.173 of exact exchange (with ε∞ from r²SCAN in our DFT code); the meta-GGA r²SCAN; or the GGA PBEsol. With less exact exchange a trapped carrier tends to spread further. The cell has 216 sites, on r²SCAN's lattice from our DFT code, with the Γ point alone, a cutoff of 400 eV and the PAW files C. The starting structure and the spin came from an earlier search over sites, shapes and spins, in r²SCAN and HSE06 in our DFT code. HSE06 relaxed it at that spin, aiming at forces under 0.05 eV/Å. Each method was then made self-consistent at that one structure and spin, from HSE06's orbitals. The contact term includes VASP's perturbative term for the core's polarisation at C, which VASP finds with a GGA's potential in every method. The calculation is scalar-relativistic, with no spin–orbit coupling, and so has no g shift and no orbital term. It has no vibrations either. Nuclear spins, moments and abundances are from EasySpin's table, after Stone (IAEA INDC(NDS)-0658 and 0650).", "lab_check": "For nuclei other than transition-metal guests' own, the method passed its check against 73 measured couplings of 45 centres: HSE06's median error in a coupling's size was 7%, with 65 within 30%. DD-PBE0's was 7%, r²SCAN's 10% and PBEsol's 19%. HSE06's median error in 16 measured quadrupole couplings' sizes was 8%, and 58 of 71 centres had the point group of their source's model. Signs weren't checked, and many of the measured values were read from abstracts or from others' tables. Another 8 measured centres have no finished calculation.", "known_error": "In tests in HSE06 on a few centres, the largest coupling of the atom with the most spin changed by up to 7% in a cell twice as large (5 centres, in SiC, AlN, Si₃N₄ and HfO₂), by up to 3% with a higher cutoff and finer grids (9 centres), and by under 1% when relaxed further (10). In the first two of those tests, weaker couplings changed by up to 11% and 6%. All of those were at the Γ point. For five more centres in smaller cells of InGaZnO₄, In₂O₃ and ZnO, three of them at a mean-value point, the higher cutoff and finer grids changed none by over 4%. In narrower gaps the spin reaches further, and the errors are larger: for Se⁺ in Si, in PBEsol, 512 sites on a mesh changed the nearest Si's coupling by about 20%, and a weaker one by over a factor of two. Each PAW file was tested on a few small radicals or free ions, against all-electron X2C in PySCF in the same functional, with the coupling's operator by our own code. Each isotope below has VASP's error in a for the worst test with s-like spin, and for the worst with pure p or d spin, whose a comes from polarisation alone, where there was such a test. Those errors are percentages of the all-electron HSE06 value, and a positive one lies on the side away from zero. With p or d spin, much of r²SCAN's and PBEsol's difference from HSE06 in a is this error in the core's treatment, so b and the atoms' spins compare the functionals more fairly. The field gradients weren't tested in that way. Quadrupole couplings of B, Zn, Ga, Ge and In may be somewhat off. Searching 61 defects again, with three times the random moves, found a lower state at 7 of their 183 stable charges (4%).", "definitions": "Couplings are for H = S·A·I, with the state's whole spin S, and include the sign of the isotope's magnetic moment. The isotropic part a is the contact term. The axial part b is half of the dipolar principal value of largest size, so an axial tensor has a + 2b along its axis and a − b across it. At g = 2, 28.0 MHz splits a line by 1 mT. Vzz is the electric field gradient's principal value of largest size, and η is |Vxx − Vyy|/|Vzz|. In the methods other than HSE06, b and Vzz are from the principal values whose axes lie nearest to HSE06's. An atom's spin is the net spin, in electrons, of all the space that is nearer to it than to any other atom, so a vacancy's is shared among its neighbours. The parts by angular momentum are those within its PAW sphere, which misses much of a diffuse orbital and can take in some of a neighbour's. Places are in Å from the defect's middle. They and the axes are in the Cartesian frame of the primitive cell below. A small v is a vacancy.", "notes": ["The energy changes little in HSE06 as the spin is shared otherwise among its atoms, so a real centre may share it otherwise, or show an average."], "structure_in_HSE06": {"in_words": "One C lies 0.65 Å from a 4-fold site of C, with 3 C at 1.30 to 1.40 Å. Of the host's other atoms, these have drawn apart: C–C from 1.54 to 2.20 Å and C–C from 1.54 to 2.20 Å.", "atoms_as_element_x_y_z_spin": ["C 0.00 0.65 0.00 0.00", "C 0.00 -0.65 0.00 0.66", "C -0.93 1.11 -0.94 0.04", "C 0.93 1.11 0.94 0.04"]}, "spin_on_all_atoms_by_element": {"HSE06": {"C": 1.0}, "DD-PBE0": {"C": 1.0}, "r²SCAN": {"C": 1.0}, "PBEsol": {"C": 1.0}}, "isotopes": {"¹³C": {"I": "1/2", "γ/2π_MHz/T": 10.708, "natural_abundance_percent": 1.07, "tests_on_radicals": {"with s-like spin": {"all_electron_a_in_HSE06_MHz": 288, "VASP's_error_percent": {"HSE06": 1, "r²SCAN": 9, "PBEsol": 5}}, "with pure p spin": {"all_electron_a_in_HSE06_MHz": 83.2, "VASP's_error_percent": {"HSE06": 5, "r²SCAN": 40, "PBEsol": 19}}, "VASP's_error_in_b_in_HSE06_percent": 3}}}, "about_the_shells": "No symmetry was imposed on the runs. The approximate point group has those of the crystal's operations that keep the nearby atoms within 0.07 Å (0.2 Å in a flexible network, if its bonds match), and the main spins and their couplings within 15%, in HSE06 or on a mesh if one was run. Spins and tensors are averaged over it, since the supercell and its k-point often have less symmetry than the defect. Where they split like nuclei by more than that, the group found is too low. A shell is the nuclei of one element that lie about as far from the defect's middle and whose principal values match within about 5% of the largest, by symmetry or by chance. Its values are their mean, and its place, neighbours and axis are those of one of them. Only the defect's own atoms, those with the most spin and the most strongly coupled are given, and none that lies nearly as close to the defect's image in the next cell. The values are for one frozen structure, whose spin can be gathered on fewer atoms than ESR finds. A real centre that hops or tunnels between like distortions shows their average, and one on another of the host's sites may differ.", "approximate_point_group": "C2v", "shells": [{"nucleus": "¹³C", "count": 1, "role": "the defect's own and the one with the most spin in HSE06", "place_Å": "0.00 -0.65 0.00", "neighbours": "3 C at 1.30 to 1.41 Å", "spin_on_each_atom": {"HSE06": 0.658, "DD-PBE0": 0.646, "r²SCAN": 0.664, "PBEsol": 0.521}, "spin_in_its_sphere_in_HSE06": {"s": 0.026, "p": 0.422}, "isotropic_a_MHz": {"HSE06": 83.2, "DD-PBE0": 74.7, "r²SCAN": 132, "PBEsol": 38.1}, "core's_part_of_a_in_HSE06_MHz": -92.3, "axial_b_MHz": {"HSE06": 78.0, "DD-PBE0": 77.2, "r²SCAN": 80.7, "PBEsol": 61.8}, "principal_values_in_HSE06_MHz": [239, 6.02, 4.48], "axis_of_b_in_HSE06": "0.71 0.00 0.71"}, {"nucleus": "¹³C", "count": 1, "role": "the defect's own", "place_Å": "0.00 0.65 0.00", "from_the_nearest_atom_with_the_most_spin_Å": 1.3, "neighbours": "3 C at 1.30 to 1.40 Å", "spin_on_each_atom": {"HSE06": 0.005, "DD-PBE0": 0.007, "r²SCAN": -0.001, "PBEsol": 0.095}, "spin_in_its_sphere_in_HSE06": {"s": -0.004, "p": -0.009}, "isotropic_a_MHz": {"HSE06": -30.7, "DD-PBE0": -28.6, "r²SCAN": -29.6, "PBEsol": -14.9}, "core's_part_of_a_in_HSE06_MHz": 1.35, "axial_b_MHz": {"HSE06": -2.46, "DD-PBE0": -2.41, "r²SCAN": -2.46, "PBEsol": 7.81}, "principal_values_in_HSE06_MHz": [-35.6, -28.8, -27.7], "axis_of_b_in_HSE06": "-0.71 0.00 0.71"}, {"nucleus": "¹³C", "count": 2, "place_Å": "0.93 1.11 0.94", "from_the_nearest_atom_with_the_most_spin_Å": 2.2, "neighbours": "4 C at 1.40 to 1.58 Å", "spin_on_each_atom": {"HSE06": 0.04, "DD-PBE0": 0.04, "r²SCAN": 0.041, "PBEsol": 0.036}, "spin_in_its_sphere_in_HSE06": {"s": 0.009, "p": 0.024}, "isotropic_a_MHz": {"HSE06": 68.1, "DD-PBE0": 67.4, "r²SCAN": 71.5, "PBEsol": 55.8}, "core's_part_of_a_in_HSE06_MHz": -3.87, "axial_b_MHz": {"HSE06": 5.5, "DD-PBE0": 5.48, "r²SCAN": 5.66, "PBEsol": 4.64}, "principal_values_in_HSE06_MHz": [79.1, 63.2, 61.9], "axis_of_b_in_HSE06": "0.47 0.75 0.47"}, {"nucleus": "¹³C", "count": 4, "place_Å": "1.83 -1.89 -0.01", "from_the_nearest_atom_with_the_most_spin_Å": 2.21, "neighbours": "4 C at 1.49 to 1.56 Å", "spin_on_each_atom": {"HSE06": 0.029, "DD-PBE0": 0.029, "r²SCAN": 0.03, "PBEsol": 0.026}, "spin_in_its_sphere_in_HSE06": {"s": 0.005, "p": 0.013}, "isotropic_a_MHz": {"HSE06": 39.6, "DD-PBE0": 38.9, "r²SCAN": 41.7, "PBEsol": 32.0}, "core's_part_of_a_in_HSE06_MHz": -2.05, "axial_b_MHz": {"HSE06": 3.21, "DD-PBE0": 3.19, "r²SCAN": 3.29, "PBEsol": 2.78}, "principal_values_in_HSE06_MHz": [46.0, 36.8, 36.0], "axis_of_b_in_HSE06": "0.63 -0.61 0.49"}, {"nucleus": "¹³C", "count": 2, "place_Å": "0.94 -1.13 -0.94", "from_the_nearest_atom_with_the_most_spin_Å": 1.41, "neighbours": "4 C at 1.41 to 1.58 Å", "spin_on_each_atom": {"HSE06": -0.002, "DD-PBE0": 0.0, "r²SCAN": -0.007, "PBEsol": 0.012}, "spin_in_its_sphere_in_HSE06": {"s": -0.004, "p": -0.018}, "isotropic_a_MHz": {"HSE06": -24.9, "DD-PBE0": -22.9, "r²SCAN": -26.1, "PBEsol": -6.05}, "core's_part_of_a_in_HSE06_MHz": 3.6, "axial_b_MHz": {"HSE06": -1.26, "DD-PBE0": -1.28, "r²SCAN": -1.19, "PBEsol": -1.35}, "principal_values_in_HSE06_MHz": [-27.4, -24.2, -23.1], "axis_of_b_in_HSE06": "0.05 1.00 -0.05"}, {"nucleus": "¹³C", "count": 2, "place_Å": "-0.90 -2.74 -0.91", "from_the_nearest_atom_with_the_most_spin_Å": 2.45, "neighbours": "4 C at 1.52 to 1.55 Å", "spin_on_each_atom": {"HSE06": 0.004, "DD-PBE0": 0.004, "r²SCAN": 0.004, "PBEsol": 0.004}, "spin_in_its_sphere_in_HSE06": {"s": 0.002, "p": 0.001}, "isotropic_a_MHz": {"HSE06": 15.7, "DD-PBE0": 16.4, "r²SCAN": 15.9, "PBEsol": 16.5}, "core's_part_of_a_in_HSE06_MHz": 0.29, "axial_b_MHz": {"HSE06": 1.21, "DD-PBE0": 1.2, "r²SCAN": 1.24, "PBEsol": 1.03}, "principal_values_in_HSE06_MHz": [18.2, 14.5, 14.5], "axis_of_b_in_HSE06": "0.28 0.92 0.28"}, {"nucleus": "¹³C", "count": 4, "place_Å": "0.89 -2.73 -2.71", "from_the_nearest_atom_with_the_most_spin_Å": 3.53, "neighbours": "4 C at 1.50 to 1.55 Å", "spin_on_each_atom": {"HSE06": 0.009, "DD-PBE0": 0.009, "r²SCAN": 0.01, "PBEsol": 0.008}, "spin_in_its_sphere_in_HSE06": {"s": 0.002, "p": 0.004}, "isotropic_a_MHz": {"HSE06": 12.0, "DD-PBE0": 12.1, "r²SCAN": 13.1, "PBEsol": 11.5}, "core's_part_of_a_in_HSE06_MHz": -0.76, "axial_b_MHz": {"HSE06": 1.23, "DD-PBE0": 1.23, "r²SCAN": 1.3, "PBEsol": 1.08}, "principal_values_in_HSE06_MHz": [14.5, 10.9, 10.7], "axis_of_b_in_HSE06": "-0.52 0.55 0.65"}, {"nucleus": "¹³C", "count": 2, "place_Å": "1.75 0.03 1.75", "from_the_nearest_atom_with_the_most_spin_Å": 2.56, "neighbours": "4 C at 1.56 to 1.58 Å", "spin_on_each_atom": {"HSE06": 0.008, "DD-PBE0": 0.008, "r²SCAN": 0.007, "PBEsol": 0.008}, "spin_in_its_sphere_in_HSE06": {"s": 0.001, "p": -0.001}, "isotropic_a_MHz": {"HSE06": 9.63, "DD-PBE0": 9.87, "r²SCAN": 10.5, "PBEsol": 9.07}, "core's_part_of_a_in_HSE06_MHz": 0.43, "axial_b_MHz": {"HSE06": 0.92, "DD-PBE0": 0.91, "r²SCAN": 0.87, "PBEsol": 0.83}, "principal_values_in_HSE06_MHz": [11.5, 8.88, 8.54], "axis_of_b_in_HSE06": "0.70 0.16 0.70"}], "agreement_between_methods": {"about": "Each is against HSE06. The overlap is 1 − Σ|s − s′|/Σ(|s| + |s′|) over all atoms, and is 1 where their spins are the same. The counts and the mean are over the shells above that have a principal value of 5 MHz or more in HSE06, and the mean is of the changes' sizes, in the principal value whose axis lies nearest to that of HSE06's largest.", "DD-PBE0": {"overlap_of_the_atoms'_spins": 0.99, "shells_with_the_same_sign_of_a": "8 of 8", "same_strongest_shell": true, "mean_change_in_the_largest_principal_value_percent": 3}, "r²SCAN": {"overlap_of_the_atoms'_spins": 0.98, "shells_with_the_same_sign_of_a": "8 of 8", "same_strongest_shell": true, "mean_change_in_the_largest_principal_value_percent": 7}, "PBEsol": {"overlap_of_the_atoms'_spins": 0.84, "shells_with_the_same_sign_of_a": "8 of 8", "same_strongest_shell": true, "mean_change_in_the_largest_principal_value_percent": 32}}, "host_crystal": {"space_group": "Fd-3m", "primitive_cell_Å": ["0.0000 1.7799 -1.7799", "-1.7799 -1.7799 0.0000", "0.0000 1.7799 1.7799"], "supercell_matrix": [[-3, 0, 3], [-3, 0, -3], [-3, -6, -3]], "nearest_image_Å": 10.7}, "run_times": ["a rough start in PBEsol or PBEsol+U, an HSE06 relaxation, and the couplings in HSE06 and then in the three other methods, in VASP (217 atoms): 1,344 s on 16 vCPUs (Intel Xeon)."]}